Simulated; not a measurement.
{"formula": "Ni5O6", "space_group": "C2/m", "property": "infrared spectrum", "method": {"name": "r²SCAN+U (U = 2.4 eV on Ni), from the harmonic vibrations at Γ and the Born charges, with those charges from Berry phases, and with the electronic permittivity in HSE06", "program": "dft", "known_error": "In our tests of r²SCAN on 200 measured infrared and Raman lines of 41 crystals, half of the frequencies were within 1.6% and nine in ten within 7%, soft ones worst, but no intensity was compared with a measurement; none of those tests was on a magnet."}, "notes": ["In our tests HSE06's electronic permittivity was 5% below the measured one in MnO, and 7 to 25% below PBEsol+U's in four oxides.", "By symmetry, the optical modes are 7Ag + 8Bg, seen in Raman spectra alone; and 6Au + 9Bu, seen in infrared spectra alone.", "Only a few kinds of bond are examined in naming a mode's motion, so it may also stretch others.", "The magnetic order has less symmetry than the atoms, and the modes are averaged over its domains, so any splitting that it causes is left out.", "The lines are at their harmonic, transverse frequencies. Stability away from Γ wasn't calculated. Intensities are areas, averaged over directions and for a mole of the formula as it's written. A relative one has the largest as 100, and is null where symmetry forbids the line. Brackets give the direction of the field that is absorbed. Only the main shares of the kinetic energy are given.", "The remaining notes are on the crystal's structure and ground state.", "In our tests on oxides of divalent Mn or Ni, the gap in r²SCAN with a U was mostly too narrow, by up to 1.8 eV.", "r²SCAN+U can choose the wrong magnetic order, or give one to a crystal that really has none."], "caution": "Some of these results are doubtful; see the notes after them.", "values": {"infrared_active_lines": 15, "strongest_line_cm-1": 533, "its_intensity_km_per_mol": 1518, "total_intensity_km_per_mol": 5573, "highest_polar_longitudinal_frequency_cm-1": 642, "lines": [{"frequency_cm-1": 179, "symmetry": "Bu (⊥ b)", "relative_intensity": 2, "raman_active": false, "kinetic_energy": "Ni 97%"}, {"frequency_cm-1": 188, "symmetry": "Bg", "relative_intensity": null, "raman_active": true, "kinetic_energy": "Ni 96%"}, {"frequency_cm-1": 208, "symmetry": "Au (∥ b)", "relative_intensity": 2, "raman_active": false, "kinetic_energy": "Ni 93%"}, {"frequency_cm-1": 215, "symmetry": "Bu (⊥ b)", "relative_intensity": 3, "raman_active": false, "kinetic_energy": "Ni 83%, O 17%"}, {"frequency_cm-1": 220, "symmetry": "Bg", "relative_intensity": null, "raman_active": true, "kinetic_energy": "Ni 88%"}, {"frequency_cm-1": 221, "symmetry": "Ag", "relative_intensity": null, "raman_active": true, "kinetic_energy": "Ni 97%"}, {"frequency_cm-1": 247, "symmetry": "Bg", "relative_intensity": null, "raman_active": true, "kinetic_energy": "Ni 99%"}, {"frequency_cm-1": 266, "symmetry": "Bu (⊥ b)", "relative_intensity": 0, "raman_active": false, "kinetic_energy": "Ni 95%"}, {"frequency_cm-1": 281, "symmetry": "Au (∥ b)", "relative_intensity": 12, "raman_active": false, "kinetic_energy": "Ni 92%"}, {"frequency_cm-1": 293, "symmetry": "Bg", "relative_intensity": null, "raman_active": true, "kinetic_energy": "Ni 79%, O 21%"}, {"frequency_cm-1": 306, "symmetry": "Bu (⊥ b)", "relative_intensity": 20, "raman_active": false, "kinetic_energy": "Ni 77%, O 23%"}, {"frequency_cm-1": 322, "symmetry": "Ag", "relative_intensity": null, "raman_active": true, "kinetic_energy": "Ni 72%, O 28%"}, {"frequency_cm-1": 334, "symmetry": "Bu (⊥ b)", "relative_intensity": 99, "raman_active": false, "kinetic_energy": "O 75%, Ni 25%", "motion": "stretches Ni–O"}, {"frequency_cm-1": 354, "symmetry": "Ag", "relative_intensity": null, "raman_active": true, "kinetic_energy": "O 96%", "motion": "stretches Ni–O"}, {"frequency_cm-1": 392, "symmetry": "Au (∥ b)", "relative_intensity": 0, "raman_active": false, "kinetic_energy": "O 97%", "motion": "stretches Ni–O"}, {"frequency_cm-1": 399, "symmetry": "Bg", "relative_intensity": null, "raman_active": true, "kinetic_energy": "O 98%", "motion": "stretches Ni–O"}, {"frequency_cm-1": 402, "symmetry": "Ag", "relative_intensity": null, "raman_active": true, "kinetic_energy": "O 100%"}, {"frequency_cm-1": 412, "symmetry": "Bu (⊥ b)", "relative_intensity": 2, "raman_active": false, "kinetic_energy": "O 93%", "motion": "stretches Ni–O"}, {"frequency_cm-1": 438, "symmetry": "Bu (⊥ b)", "relative_intensity": 15, "raman_active": false, "kinetic_energy": "O 77%, Ni 23%"}, {"frequency_cm-1": 455, "symmetry": "Bg", "relative_intensity": null, "raman_active": true, "kinetic_energy": "O 94%", "motion": "stretches Ni–O"}, {"frequency_cm-1": 466, "symmetry": "Bu (⊥ b)", "relative_intensity": 25, "raman_active": false, "kinetic_energy": "O 93%", "motion": "stretches Ni–O"}, {"frequency_cm-1": 483, "symmetry": "Ag", "relative_intensity": null, "raman_active": true, "kinetic_energy": "O 99%", "motion": "stretches Ni–O"}, {"frequency_cm-1": 487, "symmetry": "Au (∥ b)", "relative_intensity": 5, "raman_active": false, "kinetic_energy": "O 95%", "motion": "stretches Ni–O"}, {"frequency_cm-1": 497, "symmetry": "Bg", "relative_intensity": null, "raman_active": true, "kinetic_energy": "O 96%", "motion": "stretches Ni–O"}, {"frequency_cm-1": 533, "symmetry": "Au (∥ b)", "relative_intensity": 100, "raman_active": false, "kinetic_energy": "O 79%, Ni 21%", "motion": "stretches Ni–O"}, {"frequency_cm-1": 533, "symmetry": "Bg", "relative_intensity": null, "raman_active": true, "kinetic_energy": "O 74%, Ni 26%", "motion": "stretches Ni–O"}, {"frequency_cm-1": 553, "symmetry": "Ag", "relative_intensity": null, "raman_active": true, "kinetic_energy": "O 80%, Ni 20%", "motion": "stretches Ni–O"}, {"frequency_cm-1": 555, "symmetry": "Bu (⊥ b)", "relative_intensity": 67, "raman_active": false, "kinetic_energy": "O 65%, Ni 35%", "motion": "stretches Ni–O"}, {"frequency_cm-1": 562, "symmetry": "Ag", "relative_intensity": null, "raman_active": true, "kinetic_energy": "O 94%", "motion": "stretches Ni–O"}, {"frequency_cm-1": 567, "symmetry": "Au (∥ b)", "relative_intensity": 15, "raman_active": false, "kinetic_energy": "O 89%", "motion": "stretches Ni–O"}]}, "structure": {"cell": {"a": 5.126, "b": 8.653, "c": 5.108, "beta": 111.01}, "sites": [["Ni", "2a", 0, 0, 0], ["Ni", "4g", 0, 0.3393, 0], ["Ni", "4h", 0, 0.1694, 0.5], ["O", "4i", 0.2571, 0, 0.7788], ["O", "8j", 0.2215, 0.1848, 0.2335]], "relaxed_in": "r²SCAN+U (U = 2.4 eV on Ni)", "starting_structure": "a calculated one from the Materials Project"}, "ground_state": {"method": "r²SCAN+U", "program": "dft", "energy_above_hull_meV_per_atom": 55, "magnetic_order": "ferrimagnetic", "kind_of_order_is_decided_in_this_method": false}, "notes_on_the_results": {"notes": ["The second strongest line, at 334 cm⁻¹, is 99% as strong as the strongest, so a small error could make them change places.", "The Born charges, as means over directions and each element's atoms, are 2.28 for Ni and −1.90 for O. A line's dipole needn't follow from the mean Born charges, since their principal values run from 1.14 to 3.51 for Ni and from −2.30 to −1.12 for O.", "The remaining notes are on the crystal's structure and ground state.", "The magnetic order is undecided, since most of the net moment is that of Ni spins, alone or in chains or layers, on which the other spins' couplings largely cancel, and no order was obtained that differs only in that these alternate."]}, "run_times": {"this_property": ["r²SCAN+U finite-difference Γ-point phonons with their ground state (11 atoms, 360 k-points, spin-polarised): 31 min on 16 vCPUs (AMD EPYC).", "r²SCAN+U single point with Berry-phase polarisation, 39 runs (11 atoms, 8×8×8 k-mesh, spin-polarised): 74 s to 3.0 min each on 16 vCPUs (AMD EPYC), summing to 86 min.", "HSE06 single point (11 atoms, 84 k-points, spin-polarised): 3.9 min on 16 vCPUs (AMD EPYC).", "HSE06 DFPT permittivity and Born charges with their ground state (11 atoms, 84 k-points, spin-polarised): 49 min on 16 vCPUs (AMD EPYC).", "Together these used 45 vCPU-hours."]}}